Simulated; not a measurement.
{"formula": "LiSbF6", "space_group": "R-3", "property": "point defect", "of": {"defect": "W on Sb's site"}, "method": {"name": "r²SCAN supercell at one k-point, searched from several starting structures in PBEsol, relaxed in VASP, given its energies by single points in our DFT code, corrected for its size, and set against HSE06's band edges", "program": "VASP 6.6.1 for the supercells' structures, with our DFT code for their energies, our DFT code for the band edges and the permittivity, and pydefect 0.10.1 for the correction", "known_error": "Twenty donors' levels were 0.15 eV from measured ones on average, but the seven deeper than 0.1 eV were 0.4 off and the worst 1.4; formation energies were 0.5 eV off for Schottky and Frenkel pairs, nearly all in halides, and a like calculation of neutral oxygen vacancies was 0.8 eV off. All those tests but the oxygen vacancies' had VASP's energies for the supercells, and not our DFT code's. The cells weren't relaxed again in our DFT code, which would usually change the energies only slightly. A capture's relaxation and emission peak are more sensitive to that."}, "notes": ["Charges from +1 to −3 were calculated, in a supercell of 64 atoms whose images lie 10.2 Å apart. There, at one mean-value k-point, away from Γ, VASP relaxed 17 defect structures with PBEsol, and then, with r²SCAN, the best at each charge that the defect held. A relaxation stops, often at its first step in the second functional, once it is predicted to gain under 4 meV more in the first or 8 meV in the second, and that gain is counted. One that runs out of steps may have up to 50 meV left. The size correction (after Kumagai and Oba) uses a static permittivity of 4.7 to 5.2 by axis.", "Where W has a partly filled d or f shell, its levels are less sure, since r²SCAN misplaces such a shell.", "Each charge's spin was chosen at a k-point that splits degenerate levels, and in PBEsol unless another came close there, so a higher one may be the true one. Only the nearest neighbours are listed, so longer bonds may be left out. HSE06 often makes so wide a gap too narrow, by a few tenths of an eV or, in the widest, by over 2 eV, so levels may lie further from one edge or both than is given, and one just inside the true gap may be missed. The edges' error also passes into the formation energies of charged states, and of those with a shallow or localised carrier.", "Spin–orbit coupling is left out, though it is strong in the 5d shell of W, so any level or spin that involves that shell is less sure.", "The remaining notes are on the crystal's structure and ground state.", "The gap of a halide in r²SCAN is typically 25 to 35% too narrow, by our tests."], "caution": "Some of these results are doubtful; see the notes after them.", "values": {"host_band_gap_eV": 7.76, "stable_charges": [1, 0], "further_charges_may_be_stable": true, "transition_levels": [{"charges": "+1/0", "above_valence_band_eV": 5.42, "below_conduction_band_eV": 2.34}], "formation_energy_with_fermi_level_at_valence_band_top_eV": {"+1": -5.0, "0": 0.42}, "formation_energy_with_fermi_level_in_mid_gap_eV": -1.12, "growth_for_these_energies": {"favours_the_defect": "most", "chemical_potentials_from_elements_at_0_K_eV": {"W": -3.39, "Sb": -1.56}, "in_equilibrium_with": ["solid LiF from the Materials Project", "solid WF₆ from the Materials Project", "solid LiSbF₄ from the Materials Project"]}, "unpaired_electrons": {"+1": 0, "0": 1}, "capture_of_a_carrier": {"charge_before": 0, "captures": "hole", "zero_phonon_line_eV": 5.42, "relaxation_energy_eV": null, "mean_phonon_energy_meV": null, "huang_rhys_factor": null, "classical_barrier_to_nonradiative_capture_eV": null, "emission_peak_if_radiative_eV": null, "emission_width_at_300_K_eV": null}}, "structure": {"cell": {"a": 5.09, "c": 13.609}, "sites": [["Li", "3a", 0, 0, 0], ["Sb", "3b", 0, 0, 0.5], ["F", "18f", 0.0113, 0.3856, 0.2471]], "relaxed_in": "r²SCAN", "starting_structure": "a calculated one from the Materials Project"}, "ground_state": {"method": "r²SCAN", "program": "our DFT code", "energy_above_hull_meV_per_atom": 0, "magnetic_order": "none"}, "notes_on_the_results": {"notes": ["Aligned by the mean electrostatic potential, HSE06's valence-band top lies 1.16 eV below r²SCAN's, and its conduction-band bottom 0.48 eV above r²SCAN's, whose gap is 6.12 eV with the supercell's settings. These values leave out spin–orbit coupling, which hardly changes the ground state's gap. Unless it is said below, a deep level stays put while those edges move, so its depth changes by that edge's shift.", "The formation energies and levels are from single points in our DFT code with r²SCAN, at the same k-point, on the structures that VASP relaxed: the perfect cell's and the defect's at charges of +1, 0, −1, −2 and −3. The elements' energies are our DFT code's too, as the chemical potentials are. The structures, the spins, the orbitals that decide which states count and the relaxation that follows a capture are VASP's. So are r²SCAN's own gap and band edges above, and the energy by which the perfect crystal traps a carrier, which therefore compares only roughly with the energies here.", "At a charge of +1, it has 6 F at 1.85 Å, where Sb had 6 F at 1.89 Å. At a charge of 0, with one unpaired electron and 87% of the atoms' spin on one W, it has 6 F at 1.90 to 1.93 Å, where Sb had 6 F at 1.89 Å. At a charge of −2, with one unpaired electron and 61% of the atoms' spin on one W, it has 6 F at 1.97 Å, where Sb had 6 F at 1.89 Å.", "At a charge of 0 the defect can capture a hole from the valence-band top, which frees 5.42 eV. The energy that the atoms then give to phonons is too sensitive to the small forces that were left on the initial structure, so it isn't given, and nor is what follows from it. Any error in HSE06's gap passes into these energies. Transitions within W's own d or f shells weren't calculated. The hole is taken from its band's edge, though by this method it first traps itself in this crystal, by 1.75 eV, which would lower the zero-phonon line by as much.", "At a charge of −2, but for the move of the conduction-band bottom to HSE06's, electrons are bound hardly more deeply than in the perfect crystal, if at all, and may lie on the host. So that charge isn't counted. Whether a charge more negative than 0 is stable isn't known, since that turns on an energy that this method can't give.", "F₂ is taken as no richer than at 1000 K and 1 bar, and all else is at 0 K. With the Fermi level less than 5.00 eV above the valence-band top its energy is below zero, so it would form until it had pushed the Fermi level back.", "At one or more charges, the potentials at the distant atoms, on which the correction for the supercell's size is aligned, disagree among themselves. So that correction is unusually uncertain there, and the values that it's likeliest to spoil aren't given.", "The remaining notes are on the crystal's structure and ground state.", "Learned potentials relaxed some other structures of this formula and put them higher, and DFT didn't calculate them, so one may still be lower."]}, "run_times": {"this_property": ["Our DFT code, r²SCAN single point (8 atoms, 98 k-points): 5 s on 4 vCPUs (AMD EPYC).", "Our DFT code, HSE06 single point with band energies (8 atoms, 4×4×4 k-mesh, bands at 1 k-point): 11 s on 16 vCPUs (AMD EPYC).", "Our DFT code, r²SCAN single point with band energies (8 atoms, 6×6×6 k-mesh, bands at 4 k-points): 4 s on 4 vCPUs (AMD EPYC).", "Our DFT code, r²SCAN DFPT Γ-point phonons, permittivity and Born charges with their ground state (8 atoms, 98 k-points, further k-points of its own for the field's response): 11 s on 16 vCPUs (AMD EPYC).", "pydefect, finite-size charge corrections, 21 runs: 2 to 3 s each on 4 vCPUs, summing to 44 s.", "Our DFT code, r²SCAN single point, 6 runs (64 atoms, 1 k-point): from 15 s (charged cell) to 1.7 min (spin-polarised, charged cell) on 4 vCPUs (Intel Xeon), summing to 5.2 min.", "Its runs, timed or not, include those on the perfect crystal, and any on an element, but not those behind its hull of competing phases."]}}